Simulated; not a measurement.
{"formula": "ZrSnO3", "space_group": "R-3", "property": "effective masses", "method": {"name": "r²SCAN+rVV10 without spin–orbit coupling or phonons, as the bare bands' conductivity masses, averaged over each edge's carriers at 300 K", "program": "The DFT code and BoltzTraP2 26.3.1", "known_error": "In our tests against HSE06 with spin–orbit coupling, r²SCAN's mean masses were 8% off for the electrons of 12 semiconductors and 13% off for the holes of nine, which were mostly too light."}, "notes": ["A carrier's mass is the harmonic mean over directions.", "The distance to the next band is the least at one k-point, among the states within 0.1 eV of the edge.", "Spin–orbit coupling on its heavy atoms can change the masses markedly.", "Coordinates of k are in the reciprocal axes of the conventional cell.", "The remaining notes are on the crystal's structure and ground state.", "The gap in r²SCAN+rVV10 is typically 20 to 30% too narrow, by our tests."], "structure": {"cell": {"a": 5.425, "c": 20.283}, "sites": [["Zr", "6c", 0, 0, 0.1677], ["Sn", "6c", 0, 0, 0.392], ["O", "18f", 0.0017, 0.3425, 0.5542]], "relaxed_in": "r²SCAN+rVV10", "starting_structure": "a calculated one from the Alexandria database"}, "values": {"electron_mass_mₑ": 1.4, "electron_masses_by_direction_mₑ": {"in the ab plane": 1.2, "along c": 1.8}, "electron_density_of_states_mass_mₑ": 7.3, "effective_density_of_conduction_states_at_300_K_per_cm3": 4.9e+20, "conduction_bottom_at": "near k = (0.23, 0.4, 0.2)", "distance_to_the_next_conduction_band_eV": 0.04, "hole_mass_mₑ": 0.6, "hole_masses_by_direction_mₑ": {"in the ab plane": 0.53, "along c": 0.83}, "hole_density_of_states_mass_mₑ": 0.6, "effective_density_of_valence_states_at_300_K_per_cm3": 1.2e+19, "valence_top_at": "Γ", "distance_to_the_next_valence_band_eV": 2.02}, "ground_state": {"method": "r²SCAN+rVV10", "program": "dft", "energy_above_hull_meV_per_atom": 165, "magnetic_order": "none"}, "run_times": {"this_property": ["r²SCAN+rVV10 single point with band energies, 2 runs (10 atoms, 81 k-points): 4 s (bands at 1 k-point) and 12 s (bands at 56 k-points) on 4 vCPUs (AMD EPYC).", "r²SCAN+rVV10 single point with band energies, 5 runs (10 atoms, 81 k-points): from 7 s to 10 s (both of those: bands at 320 k-points) on 16 vCPUs (AMD EPYC), summing to 44 s.", "BoltzTraP2, band interpolation and Boltzmann transport (10 atoms, 3 bands, 680 irreducible k-points): 27 s on 4 vCPUs (Intel Xeon).", "Together these used 15 vCPU-minutes."]}}